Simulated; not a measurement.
{"property": "XPS core-level shifts at a defect", "host": "monoclinic HfO₂", "formula": "HfO2", "space_group": "P2_1/c", "defect": "In on a site of Hf next to a vacancy of O", "symbol": "In_Hf–v_O(-1)", "charge": -1, "series": ["Core-level shifts of In in monoclinic HfO₂", "Core-level shifts of the host's atoms around a guest on a site of Hf next to a vacancy of O in monoclinic HfO₂"], "method": "Every value is calculated by DFT, and not measured, in the plane-wave PAW program VASP 6.6.1. The cell has 144 sites, on a lattice from r²SCAN in our DFT code, with one mean-value k-point, a cutoff of 410 eV and the PAW files Hf_sv_GW, In_d and O. The start is the lowest state of this charge in an earlier search of many sites, shapes and spins, in r²SCAN and HSE06. Its relaxation is in the meta-GGA r²SCAN, as a closed shell. That state's bonds, charges and core levels are used to choose at most three atoms, within 5.5 Å of the defect. On that structure, r²SCAN, the screened hybrid HSE06 and the GGA PBEsol give each one's binding energy as the difference of two total energies (ΔSCF), without and with a whole core hole. Its electron leaves the cell, the valence electrons relax, and the atoms and the other core electrons are held. The hole has no spin, and there is no spin–orbit coupling. Such an energy holds a constant of the PAW file, so only its shift is given, from a reference in the same supercell. Our own code aligns each cell with the perfect one by its far atoms' core levels, and takes out the potential of a charged defect's images, as Kumagai and Oba's point charges (Phys. Rev. B 89, 195205) in the crystal's calculated static permittivity. Bader charges are from critic2, with the smooth valence density summed in the whole density's basins, so they can differ from all-electron ones. The warm-ups start from neutral atoms' density, which in a charged cell draws a harmless warning from VASP's mixer (BRMIX).", "definitions": "A positive shift is to a higher binding energy. It's that between two peaks of one sample, with one Fermi level, in the limit of few defects. A defect that moves the Fermi level also moves all the peaks together, which isn't counted. A charged defect's own potential is counted, with no screening by free carriers or by a nearby defect of the other sign. The initial-state part is from the Kohn–Sham core level in the ground state, and the screening part is the rest, which is negative where the electrons screen the hole better than at the reference. The final state is the one that an SCF with a closed shell reached, and there are no satellites, widths or intensities. Few atoms lie beside a dilute defect, so a shift doesn't show that its peak could be seen. A small v is a vacancy.", "lab_check": "This method missed its lab check, whose mark was a mean miss of 25%. On 36 shifts of a host's atom with one or two known bonds changed, r²SCAN's mean miss was 0.63 eV, or 56% of the measured shifts' mean size (59% in HSE06 and 52% in PBEsol). Of the 34 that were measured at 0.3 eV or more, it gave 33 the right sign and 1 almost no shift, but it gave the smaller shift of Si–H in silicon the wrong sign. All are lines of O, C, Si, Ge or As, so no metal's line was checked, and none was measured at a lone defect in a bulk crystal. They are of the same bond at a surface, at an interface or in a film, where its strain, screening and charge differ. Our shift was too large in 13 of the 14 where our defect was charged (mostly O–H), and too small in 15 of the 22 where it was neutral. On 6 shifts between two forms of a guest, mostly in heavily doped or implanted samples, r²SCAN's mean miss was 2.55 eV (89%), with every sign right. Most of that miss is from two shifts in SiO₂ between forms of opposite charge, which it made about 2.5 times too large.", "known_error": "In our tests in r²SCAN, a cell about twice as large moved 35 shifts at 16 charged defects by a mean 0.02 eV (1.5% of their mean size) and at most 0.08, and 12 shifts at 6 neutral ones by a mean 0.04 eV (6%) and at most 0.15, at a deep defect in silicon. A cutoff of 600 eV with harder PAW files for the light elements moved 20 shifts by a mean 0.01 eV (0.7%). Like atoms' core levels in the perfect cells differ by up to 0.04 eV, and mostly by under 0.01, so a shift of under 0.1 eV means little. Searching 61 defects again, with three times the random moves, found a lower state at 7 of their 183 stable charges (4%).", "notes": ["In our tests on a few gas molecules, this PAW file for Hf, with its frozen core, made Hf 4f shifts from the HfO₂ molecule's line about 0.3 eV (19%) larger than all-electron ΔSCF's in PySCF."], "lines": [{"line": "In 3d", "atom": "In1", "which": "the defect's own In", "neighbours_in_r²SCAN": "4 O at 2.18 to 2.45 Å", "Bader_charge_in_r²SCAN_e": 0.95, "against": "the line of In_Hf(-1) in the same crystal", "shift_eV": {"r²SCAN": -0.24, "HSE06": -0.23, "PBEsol": -0.23}, "agreement_between_methods": "The three methods agree on the sign. They span 0.01 eV, or 4% of their mean size.", "parts_in_r²SCAN_eV": {"initial_state": 0.17, "screening": -0.41}, "alignment_and_images_included_in_r²SCAN_eV": -0.03, "reference_sites_in_r²SCAN": [{"neighbours": "7 O at 2.10 to 2.39 Å", "Bader_charge_e": 2.01}]}, {"line": "O 1s", "atom": "O3", "which": "the O whose bonds the defect changes most, or one of several such, which is on or near a site of its own, 2.2 Å from the nearest part of the defect", "neighbours_in_r²SCAN": "2 Hf at 2.01 to 2.09 Å and 1 In at 2.18 Å", "Bader_charge_in_r²SCAN_e": -1.28, "against": "the line of O on the same kind of site in the perfect crystal", "shift_eV": {"r²SCAN": -0.67, "HSE06": -0.67, "PBEsol": -0.65}, "shift_from_the_mean_line_of_all_its_sites_eV": {"r²SCAN": -0.91, "HSE06": -0.93, "PBEsol": -0.89}, "agreement_between_methods": "The three methods agree on the sign. They span 0.02 eV, or 3% of their mean size.", "parts_in_r²SCAN_eV": {"initial_state": -0.46, "screening": -0.21}, "alignment_and_images_included_in_r²SCAN_eV": -0.2, "reference_sites_in_r²SCAN": [{"share": 0.5, "neighbours": "4 Hf at 2.14 to 2.25 Å", "Bader_charge_e": -1.35, "shift_from_the_mean_eV": 0.24}, {"is_this_atom's": true, "share": 0.5, "neighbours": "3 Hf at 2.04 to 2.14 Å", "Bader_charge_e": -1.29, "shift_from_the_mean_eV": -0.24}]}, {"line": "Hf 4f", "atom": "Hf5", "which": "the Hf whose bonds the defect changes most, or one of several such, which is on or near a site of its own, 2.2 Å from the nearest part of the defect", "neighbours_in_r²SCAN": "6 O at 2.00 to 2.23 Å", "Bader_charge_in_r²SCAN_e": 2.53, "against": "the line of Hf in the perfect crystal", "shift_eV": {"r²SCAN": -0.48, "HSE06": -0.49, "PBEsol": -0.42}, "agreement_between_methods": "The three methods agree on the sign. They span 0.07 eV, or 15% of their mean size.", "parts_in_r²SCAN_eV": {"initial_state": -0.24, "screening": -0.24}, "alignment_and_images_included_in_r²SCAN_eV": -0.2, "reference_sites_in_r²SCAN": [{"neighbours": "7 O at 2.04 to 2.25 Å", "Bader_charge_e": 2.65}]}], "structure_in_r²SCAN": {"shape": "One In lies 0.81 Å from a 7-fold site of Hf, with 4 O at 2.18 to 2.45 Å. A 3-fold site of O is empty, 1.27 Å from the In. The empty site of O is of kind 2 of 2, which has 3 Hf at 2.04 to 2.14 Å in the perfect crystal.", "largest_force_eV_per_Å": 0.03, "triplet_above_the_closed_shell_at_this_structure_and_k_point_eV": 2.96, "nearest_and_most_shifted_atoms": {"columns": "atom, x, y and z (Å from the defect's middle), Bader charge (e), and initial-state shift (eV; Hf 4f, In 3d and O 1s) from its own site in the perfect crystal, or for one of the defect's own atoms from its reference", "rows": ["In1 0.534 0.307 0.151 +0.95 +0.17", "Hf2 -1.740 -1.871 0.576 +2.52 +0.10", "O3 0.028 2.302 0.854 -1.28 -0.46", "O4 1.862 -0.723 1.593 -1.33 -0.30", "Hf5 -1.286 0.388 -2.153 +2.53 -0.24", "O6 0.416 1.411 -1.908 -1.27 -0.46", "O7 -2.716 -0.783 -1.043 -1.38 +0.13", "O8 2.305 -0.843 -1.088 -1.33 -0.44", "O9 -0.953 -1.158 2.429 -1.32 -0.01", "O10 -0.122 -1.189 -2.729 -1.31 -0.10", "O11 0.032 -2.848 0.798 -1.31 -0.01", "O12 -2.324 1.883 -0.864 -1.36 -0.07", "O13 2.431 1.909 1.873 -1.31 -0.82", "O14 2.877 1.960 -0.968 -1.32 -0.89", "O15 -3.271 -0.702 1.534 -1.36 -0.05", "Hf16 -3.904 0.786 0.128 +2.64 -0.04", "Hf17 0.782 2.901 2.706 +2.64 -0.38", "Hf18 1.633 2.894 -2.467 +2.64 -0.38", "Hf19 3.352 3.280 0.536 +2.66 -0.36"]}, "references": {"In_Hf(-1)": "One In lies on a 7-fold site of Hf, with 7 O at 2.10 to 2.39 Å."}, "primitive_cell_Å": ["5.1136 0.0000 -0.0068", "0.0000 5.1816 0.0000", "-0.8647 0.0000 5.2237"], "supercell_matrix": [[-1, 2, -1], [1, 2, 1], [2, -1, -1]], "nearest_image_Å": 12.4}, "run_times": ["r²SCAN relaxation in VASP, with core levels and a triplet's single point, 2 runs (143 to 144 atoms): 576 to 991 s each on 16 vCPUs (AMD EPYC).", "r²SCAN relaxation of the perfect cell in VASP, with core levels and Bader charges (144 atoms): 341 s on 16 vCPUs (AMD EPYC).", "r²SCAN single point in VASP, and its Bader charges in critic2, 3 runs (143 to 144 atoms): 274 to 371 s each on 16 vCPUs (AMD EPYC).", "r²SCAN single points without a core hole and with each, in VASP, from a semilocal warm-up, 4 runs (143 to 144 atoms): 580 to 1,465 s each on 16 vCPUs (AMD EPYC).", "HSE06 single point without a core hole, in VASP, from a semilocal warm-up, 3 runs (143 to 144 atoms): 1,096 to 2,048 s each on 16 vCPUs (AMD EPYC, Intel Xeon).", "HSE06 single point with a core hole, in VASP, from a semilocal warm-up, 7 runs (143 to 144 atoms): 1,254 to 1,859 s each on 16 vCPUs (AMD EPYC, Intel Xeon).", "PBEsol single points without a core hole and with each, in VASP, from a semilocal warm-up, 4 runs (143 to 144 atoms): 286 to 856 s each on 16 vCPUs (AMD EPYC, Intel Xeon).", "PBEsol single point without a core hole, in VASP, from a semilocal warm-up (144 atoms): 222 s on 16 vCPUs (AMD EPYC)."]}